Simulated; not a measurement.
{"fragment": "Ru(acac)2(CO)2", "formula": "RuC12H14O6", "covered_by": "Si*, 10 in the cell, or 5.9 a nm²", "abbreviations": {"acac": "acetylacetonate, C5H7O2"}, "face": "Ru(10-15)", "about": "Part of a network of reactions for the thermal atomic layer deposition of Ru on itself. The slab was cut from the crystal at rev-vdW-DF2's lattice (a = 2.711, c = 4.276 Å), and is 7.2 Å thick, with its lowest 50% of atoms held. It has narrow (0001) terraces, between steps of both close-packed sorts. In rev-vdW-DF2's tests of this slab with Cl, CO and an adatom, a finer k-mesh than the energies' moved an energy of adsorption by up to 0.01 eV (0.6%), a wider cell (where the site was the same) by 0.01 eV (0.6%), and more held layers by 0.13 eV (7.0%), where the percentages are of those energies' mean size.", "method": "Plane-wave PAW DFT in our DFT code. rev-vdW-DF2 made the structures and vibrations, from starts that learned potentials proposed, and r²SCAN+rVV10, optB88-vdW and RPBE are single points on those structures. optB88-vdW is close kin to rev-vdW-DF2, so their agreement shows little. RPBE has no dispersion, so it binds large fragments too weakly, to the slab and to each other. A star marks what is adsorbed. Energies are electronic, with no zero-point energy unless they say so. PET-MAD ran with D3 dispersion. The slab is Ru100, with its lowest 50 atoms held, in a cell of 1.69 nm² by 27.5 Å, with a dipole correction. Its k-mesh is 2×2 shifted for structures and 2×2 shifted for energies, which are extrapolated from a Gaussian smearing of 0.2 eV. Each energy had a search for lower electronic states. rev-vdW-DF2's also tested for a magnet, and the other methods have spin only where it found one. In a bond or a structure the slab's atoms are marked (s) and the layer's (l), and z is from the slab's highest atom under the layer alone. Atoms count as bonded within 1.22 times the sum of their covalent radii plus 0.1 Å, and hollows of different stacking aren't told apart. Wavenumbers are with the slab held still, so by the reduced mass the stretch of a bond to one of its atoms is too low, by up to about half where that atom is much the lighter. The layer is held still too, so the stretch of a heavy atom's bond to one of its light atoms can be several times too low. The layer serves as the surface. Its atoms stay near their places in the lowest arrangement found in which all touch the slab, and none of the slab's moves by over about 1.8 Å. Each energy is taken against that layer alone. Whatever the equation names is added to the whole layer. Whether such a layer would form, or last at a process's temperature, isn't tested here.", "the_layer_alone_in_rev-vdW-DF2": {"copies_by_their_bonds": {"Si to 5 Ru": 10}, "contacts_of_bonding_length_between_copies": {"Si–Si": 10}}, "known_errors": ["Against 9 binding energies of H, O and small molecules on Ru, Rh and Ir, derived from measurements, the mean absolute error was 0.33 eV (29% of the mean size) in rev-vdW-DF2, 0.49 (43%) in r²SCAN+rVV10, 0.33 (29%) in optB88-vdW and 0.29 (25%) in RPBE. In rev-vdW-DF2, all of them were too strong. RPBE's error is mostly that of NH₃ and two alkanes, which it binds too weakly or not at all. In rev-vdW-DF2, 7 differences between them of over 0.2 eV (0.61 on average) were 25% off, and 100% had the right sign. So rev-vdW-DF2 missed our pass mark (0.2 eV and 25%, with differences under 50% off and 85% right in sign). Trends between faces are barely tested. No measured case had a halogen, a precursor or a large ligand, or was on Mo or a compound.", "In all 26 whole reactions that were checked against tabulated enthalpies (of metal halides, carbonyls and RuO₄), all four methods put the way from the gaseous precursor to the film too far uphill, by a mean 1.6 to 1.9 eV a molecule (47% to 57% of the mean size). Their spread doesn't show this error, and how it's shared among the steps is unknown.", "That check is of clean faces. Among spectators only two values were checked, water's binding among O on Ru and CO's barrier to burning among O on Rh (with 0.44 of a layer, against the measured 0.5), and the mean absolute error was 0.18 eV (20% of the mean size) in rev-vdW-DF2, 0.33 (37%) in r²SCAN+rVV10, 0.18 (21%) in optB88-vdW and 0.27 (30%) in RPBE. These are too few for a pass.", "A lower arrangement may exist. A fragment that is no step's reactant has seldom had such a start.", "Of 161 random states and tops on covered faces, a search twice as long from another seed found one lower by over 0.1 eV for 29 (18%), by 1.12 eV at most, and only a higher one for 25. It found one for 1 of the 2 that had none.", "In 14 random cases with no spin in the narrower cells, VASP's r²SCAN+rVV10 gave the saddles' heights over their two ends within 0.008 eV of this program's on average (1.0% of their mean size), and 0.04 eV at worst."], "search": "The learned potential PET-MAD relaxed 112 starts, and then 96 changes to the lowest. The starts brought the free molecule down onto the layer, and as that could bond its centre to the surface, 72 more were docked. Another learned potential relaxed the lowest again, with more starts. DFT relaxed 4 of the proposed structures.", "reaction": "Ru(acac)2(CO)2(g) → Ru(acac)2(CO)2*", "its_energy_eV": {"covered": {"rev-vdW-DF2": -1.87, "r²SCAN+rVV10": -2.4, "optB88-vdW": -1.96, "RPBE": 0.88, "range": "3.28 eV, 185% of their mean size (0.53 eV without RPBE)", "signs": "differ, but only by RPBE's"}, "clean": {"rev-vdW-DF2": -3.62, "r²SCAN+rVV10": -4.27, "optB88-vdW": -3.53, "RPBE": -0.35}}, "rise_from_the_clean_face_eV": {"rev-vdW-DF2": 1.75, "r²SCAN+rVV10": 1.88, "optB88-vdW": 1.57, "RPBE": 1.23, "range": "0.65 eV, 40% of their mean size (0.31 eV without RPBE)", "signs": "agree"}, "in_rev-vdW-DF2": {"bonded": "Ru to 1 Ru; O to 1 Ru (×2); O to 1 Si; C to 2 Ru", "bonded_on_the_clean_face": "Ru to 2 Ru; C to 1 Ru (×3); O to 1 Ru (×3); C to 3 Ru", "bonds_to_the_slab_Å": {"Ru1–Ru(s)": [2.88], "O7–Ru(s)": [2.35], "O21–Si(l)": [1.85], "C30–Ru(s)": [1.9, 2.5], "O31–Ru(s)": [2.37]}, "own_bonds_Å": {"C2–C6": 1.49, "Ru1–O7": 2.09, "C6–O7": 1.31, "C6–C8": 1.4, "C8–C10": 1.4, "C10–C11": 1.51, "Ru1–O15": 2.07, "C10–O15": 1.28, "C16–C20": 1.48, "Ru1–O21": 2.21, "C20–O21": 1.35, "C20–C22": 1.37, "C22–C24": 1.43, "C24–C25": 1.5, "Ru1–O29": 2.05, "C24–O29": 1.27, "Ru1–C30": 2.21, "C30–O31": 1.21, "Ru1–C32": 1.82, "C32–O33": 1.16}, "bader_charge_e": -0.76, "bader_charges_e": {"Ru1": 1.19, "C2": -0.01, "C6": 0.68, "O7": -1.09, "C8": -0.05, "C10": 0.76, "C11": 0.02, "O15": -1.08, "C16": 0.01, "C20": 0.56, "O21": -1.3, "C22": -0.02, "C24": 0.8, "C25": 0.01, "O29": -1.06, "C30": 0.62, "O31": -1.11, "C32": 0.96, "O33": -1.11}, "work_function_eV": {"the_layer_alone": 4.97, "with_it": 3.79}, "structure_Å": "Ru1 0.00 0.00 3.00; C2 -0.69 4.29 2.72; H3 -1.62 4.50 2.12; H4 -0.70 5.02 3.54; H5 0.17 4.47 2.05; C6 -0.70 2.89 3.22; O7 -0.37 1.96 2.36; C8 -1.10 2.68 4.54; H9 -1.36 3.58 5.09; C10 -1.28 1.47 5.23; C11 -1.91 1.48 6.60; H12 -1.25 0.97 7.31; H13 -2.85 0.90 6.57; H14 -2.13 2.49 6.95; O15 -0.96 0.31 4.80; C16 -4.29 -1.12 3.03; H17 -4.66 -1.26 1.98; H18 -4.54 -0.08 3.29; H19 -4.84 -1.82 3.68; C20 -2.83 -1.34 3.09; O21 -2.08 -0.44 2.40; C22 -2.26 -2.39 3.76; H23 -2.96 -3.10 4.21; C24 -0.87 -2.68 3.95; C25 -0.53 -4.05 4.48; H26 -0.85 -4.81 3.75; H27 0.55 -4.13 4.64; H28 -1.07 -4.25 5.42; O29 0.10 -1.91 3.75; C30 1.43 -1.06 1.69; O31 2.24 -1.86 2.10; C32 1.62 0.55 3.64; O33 2.62 0.94 4.08; Ru(s) 0.41 -0.49 0.19; Ru(s) -0.87 1.91 0.06; Si(l) -2.12 -0.26 0.56; Ru(s) 1.77 -2.89 0.02"}, "doubts": ["Some of these results are doubtful; see the notes after them."], "notes_on_the_results": {"doubts": ["In rev-vdW-DF2 1 of 5 starts of Ru(acac)2(CO)2* on the clean face didn't stay as they were. The lowest of those became Ru(acac)2(CO)* + CO*, 0.40 eV below the given state, which may be short-lived."]}, "run_times": ["a search for a fragment's layers with the learned potential PET-MAD (140 atoms): 3,524 s on 16 vCPUs (Intel Xeon).", "anneals by molecular dynamics, and relaxations with a learned potential, and not DFT (110 atoms): 104 s on one shared H100.", "relaxations with a learned potential, and not DFT, 2 runs (110 to 143 atoms): 2 to 69 s each on one shared H100.", "rev-vdW-DF2 relaxation of a slab in our DFT code, 6 runs (110 to 143 atoms): 176 to 3,222 s each on 16 vCPUs (AMD EPYC, Intel Xeon).", "rev-vdW-DF2 single point on a slab in our DFT code, with a search for lower electronic states, 4 runs (110 to 143 atoms): 123 to 2,304 s each on 16 vCPUs (Intel Xeon).", "a search for a fragment's poses with the learned potential PET-MAD (143 atoms): 2,691 s on 16 vCPUs (AMD EPYC).", "r²SCAN+rVV10 single point on a slab in our DFT code, with a search for lower electronic states, 2 runs (110 to 143 atoms): 352 to 641 s each on 16 vCPUs (AMD EPYC, Intel Xeon).", "optB88-vdW single point on a slab in our DFT code, with a search for lower electronic states, 2 runs (110 to 143 atoms): 72 to 116 s each on 16 vCPUs (AMD EPYC).", "RPBE single point on a slab in our DFT code, with a search for lower electronic states, 2 runs (110 to 143 atoms): 66 to 245 s each on 16 vCPUs (AMD EPYC, Intel Xeon).", "rev-vdW-DF2 force constants of an adsorbate by finite differences in our DFT code, 6 runs (143 atoms): 1,531 to 6,645 s each on 16 vCPUs (AMD EPYC, Intel Xeon)."]}